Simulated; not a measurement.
{"formula": "Ba2Pt3O8", "space_group": "R-3m", "property": "lattice thermal conductivity", "of": {"temperature_K": 300}, "method": {"name": "the phonons' Boltzmann equation with three-phonon, four-phonon and isotope scattering, and wave-like tunnelling between branches, on forces from r²SCAN", "program": "The DFT code, phono3py 4.13 and FourPhonon 1.3, with our own scripts for the force constants", "known_error": "In our test of r²SCAN near 300 K on 44 crystals that are bonded in three dimensions, it lay typically 13% above single crystals' measured values and 50% above polycrystals', and one in ten was off by a factor of 2."}, "notes": ["The conductivity is a mean over directions, for the perfect lattice as it is at 0 K, whether or not that survives to this temperature.", "The force constants were fitted to the forces in 88 randomly displaced supercells, with Born charges found by perturbation theory with r²SCAN.", "The strongest bonds set the cubic forces' share, which says little of a loosely held atom.", "The carriers' medians are weighted by the heat that each mode carries, and that of the free path needn't be the product of the other two. These medians follow whichever modes still carry the heat, so more scattering can raise them.", "Branches are counted from the lowest at each wavevector.", "The phonons' mesh has 729 wavevectors, and a listed mode's share of the heat is that of all its equivalent wavevectors together. The modes nearest Γ also stand for the longer waves that the mesh misses, so their shares, and those of the lowest frequencies, depend on the mesh.", "Tunnelling between branches is in the conductivity, and is left out of the shares of the heat and of the medians.", "The crystal is taken as perfectly ordered, and any mixing of its elements on one kind of site, as in a solid solution, would usually lower the conductivity, and greatly if their masses differ widely.", "An element's sites are numbered in the order in which the structure lists them.", "Wavevectors q are in the reciprocal axes of the conventional cell.", "The values leave out spin–orbit coupling."], "caution": "The crystal's structure or ground state is in some doubt; see the notes after the results.", "values": {"conductivity_W_per_m_K": 12, "conductivity_by_axis_W_per_m_K": {"a": 14, "b": 14, "c": 8.5}, "isotopically_pure_conductivity_W_per_m_K": 12, "conductivity_in_100_nm_grains_W_per_m_K": 7.2, "conductivity_by_axis_within_one_100_nm_grain_W_per_m_K": {"a": 8.5, "b": 8.5, "c": 4.4}, "frequency_below_which_heat_is_carried_in_100_nm_grains_cm-1": {"50%": 78, "90%": 222}, "percent_of_heat_by_the_lowest_three_branches_in_100_nm_grains": 53, "lattice_thermal_diffusivity_mm2_per_s": 5.9, "isochoric_heat_capacity_MJ_per_m3_K": 2.05, "heat_carriers": {"median_free_path_nm": 59, "median_speed_km_per_s": 2.3, "median_lifetime_ps": 23, "percent_of_heat_capacity_that_carries_half_the_heat": 1.9}, "frequency_below_which_heat_is_carried_cm-1": {"50%": 55, "90%": 192}, "percent_of_heat_by_frequency_cm-1": {"0 to 50": 44, "50 to 100": 30, "100 to 150": 8, "150 to 200": 8, "200 to 250": 5, "250 to 300": 1, "over 300": 4}, "percent_of_heat_by_branch": {"1": 20, "2": 24, "3": 25, "4": 3, "5": 2, "6": 2, "7 to 39": 24}, "modes_that_carry_the_most_heat": [{"branch": 3, "at": "q = (1/9, 0, 0)", "equivalent_wavevectors": 6, "frequency_cm-1": 33, "speed_km_per_s": 4.9, "lifetime_ps": 85, "percent_of_heat": 5.0}, {"branch": 1, "at": "q = (1/9, 0, 0)", "equivalent_wavevectors": 6, "frequency_cm-1": 11, "speed_km_per_s": 1.8, "lifetime_ps": 370, "percent_of_heat": 3.1}, {"branch": 3, "at": "q = (0, 1/9, 1/3)", "equivalent_wavevectors": 6, "frequency_cm-1": 41, "speed_km_per_s": 4.4, "lifetime_ps": 58, "percent_of_heat": 2.5}, {"branch": 2, "at": "q = (1/9, 0, 0)", "equivalent_wavevectors": 6, "frequency_cm-1": 16, "speed_km_per_s": 2.4, "lifetime_ps": 180, "percent_of_heat": 2.5}, {"branch": 3, "at": "q = (1/9, 1/9, 1/3)", "equivalent_wavevectors": 12, "frequency_cm-1": 59, "speed_km_per_s": 4.1, "lifetime_ps": 32, "percent_of_heat": 2.0}, {"branch": 2, "at": "q = (1/9, 0, 1/3)", "equivalent_wavevectors": 6, "frequency_cm-1": 22, "speed_km_per_s": 2.5, "lifetime_ps": 140, "percent_of_heat": 1.9}, {"branch": 2, "at": "q = (0, 1/9, 1/3)", "equivalent_wavevectors": 6, "frequency_cm-1": 21, "speed_km_per_s": 2.4, "lifetime_ps": 130, "percent_of_heat": 1.8}, {"branch": 3, "at": "q = (1/9, 0, 1/3)", "equivalent_wavevectors": 6, "frequency_cm-1": 39, "speed_km_per_s": 4.1, "lifetime_ps": 44, "percent_of_heat": 1.7}], "heat_capacity_weighted_anharmonic_linewidth_percent_of_frequency": 0.96, "cubic_forces_at_classical_thermal_displacements_percent_of_harmonic": 14, "four_phonon_percent_of_heat_carrying_phonons_scattering": 3, "tunnelling_percent_of_conductivity": 2}, "structure": {"cell": {"a": 6.393, "c": 17.169}, "sites": [["Ba", "6c", 0, 0, 0.3576], ["Pt", "9d", 0.5, 0, 0.5], ["O", "6c", 0, 0, 0.112], ["O", "18h", 0.1458, 0.8542, 0.2274]], "relaxed_in": "r²SCAN", "starting_structure": "a calculated one, made by putting other elements into a structure from the Materials Project or the Crystallography Open Database and relaxing it with the learned potential PET-OMat"}, "ground_state": {"method": "r²SCAN", "program": "dft", "energy_above_hull_meV_per_atom": 60, "magnetic_order": "none"}, "notes_on_the_results": {"notes": ["The conductivity would be 3% higher without four-phonon scattering, and 1% lower in the relaxation-time approximation.", "Our own correction for the longest sound waves, which phono3py's mesh samples poorly, gives 10% of the conductivity.", "The grains' walls are taken to scatter every phonon. The conductivity in grains includes 0.28 W/(m K) of tunnelling, which was calculated again with the walls' scattering added to the modes' widths. The values by axis within one grain include tunnelling.", "By the fitted force constants, the lowest optical mode at Γ is 103 cm⁻¹, moving the atoms mostly along c, with 98% of its kinetic energy on Ba; and the lowest mode of the waves that double the cell, at q = (0, 1/2, 1), is 37 cm⁻¹, moving the atoms mostly perpendicular to c, with 44% of its kinetic energy on Ba, 43% on Pt and 14% on O (12% on O2). Under 40 cm⁻¹ the fit can be off by tens of cm⁻¹, and can hide a weak instability. A mode can be low because its atoms are heavy, so these shares needn't show which atom is held most loosely.", "A separate calculation of its harmonic spectrum, by frozen waves, found no imaginary mode at its own wavevectors.", "The remaining notes are on the crystal's structure and ground state.", "Another structure of this formula, one from Alexandria in space group C2/m, lies 25 meV per atom below the crystal.", "In our tests on compounds of Rh, Ir, Pd, Pt or Au with oxygen or a halogen, so narrow a gap in r²SCAN was typically 45 to 65% narrower than HSE06's, which may itself be too wide."]}, "run_times": {"this_property": ["Drawing of randomly displaced supercells: 2 s on 4 vCPUs (AMD EPYC).", "r²SCAN single point, 90 runs: from 6 s (39 atoms, 12 k-points) to 40 s (65 atoms, 12 k-points) on 16 vCPUs, summing to 26 min.", "r²SCAN single point, 2 runs (39 atoms, 9 k-points): 19 s each on 4 vCPUs (Intel Xeon).", "r²SCAN DFPT permittivity and Born charges with their ground state (13 atoms, 6×6×6 k-mesh, further k-points of its own for the field's response): 33 s on 16 vCPUs (Intel Xeon).", "phono3py and FourPhonon, phonon Boltzmann transport with three-phonon scattering and randomly sampled four-phonon processes, after a fit of force constants to given forces (13 atoms, 729 three-phonon q-points): 4.9 min on 16 vCPUs (Intel Xeon).", "Together these used 8.6 vCPU-hours."]}}